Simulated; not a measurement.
{"formula": "VCoAl5", "space_group": "P4/mmm", "property": "Bader charges", "method": {"name": "r²SCAN, with Bader's analysis of the density", "program": "our DFT code", "known_error": "In our tests on over 100 crystals, our DFT code's and VASP's mean charges of an element differed by 0.01 e in the median, and by about 0.3 e at most, in perchlorates, where our DFT code's match a calculation with all the electrons."}, "notes": ["Sites are numbered by element in the order of the structure's list, and are given only where an element's atoms differ by 0.05 e or more.", "A Bader charge is not an oxidation state: in a salt it's usually smaller, and in an alloy it also counts how the atoms share the space.", "Our own script averages the atoms' charges, and gives any maximum of the density on a bond between two like atoms of a non-metal or metalloid to those atoms.", "Electrons between the atoms, as in an electride, count as an atom's unless the density has a maximum there.", "The remaining notes are on the crystal's structure and ground state.", "r²SCAN puts the magnetic metals Cr, Fe and Co too low in energy beside many of their compounds, so one that has been made can seem unstable, most of all where that element is among its competing phases.", "r²SCAN can give a metal moments that are too large, or that the real one lacks, and can choose the wrong order."], "values": {"mean_charges_e": {"V": 0.43, "Co": -3.9, "Al": 0.69}, "charges_of_unlike_sites_e": {"Al1": -0.64, "Al2": 1.03}, "mean_basin_volumes_Å3": {"V": 13.4, "Co": 28.7, "Al": 12.3}}, "structure": {"cell": {"a": 4.045, "c": 6.334}, "sites": [["V", "1a", 0, 0, 0], ["Co", "1b", 0, 0, 0.5], ["Al", "1c", 0.5, 0.5, 0], ["Al", "4i", 0, 0.5, 0.2932]], "relaxed_in": "r²SCAN", "starting_structure": "a calculated one from the Alexandria database"}, "ground_state": {"method": "r²SCAN", "program": "our DFT code", "energy_above_hull_meV_per_atom": 65, "magnetic_order": "antiferromagnetic"}, "run_times": {"this_property": ["Our DFT code, r²SCAN single point with Bader charges (14 atoms, 432 k-points, spin-polarised): 39 s on 16 vCPUs (AMD EPYC)."]}}